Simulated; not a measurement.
{"formula": "Ta12O29", "space_group": "C2/m", "property": "relaxed structure and formation energy", "method": {"name": "r²SCAN", "program": "dft", "known_error": "On oxides and halides in our tests, it missed measured formation enthalpies by 0.07 eV per atom and volumes by 1% on average. Its competing phases and elements may have used any of our builds. Put on one zero, their energies agreed within 0.13 meV per atom in nine of ten, but about one magnetic run in fifty ended in another state."}, "notes": ["A learned potential took the relaxation's first steps, and DFT finished it. No distortion of lower symmetry was looked for, except any that an order of spins or orbitals brings, so the crystal may be unstable against one.", "The values with spin–orbit coupling rest on a further run, with no atom moved. All the others leave it out.", "The hull is built from a list of measured and predicted phases of these elements, in the same method. Most of those were relaxed by a learned potential and then loosely by DFT, which in a few left the potential's cell as it was.", "In our tests the cohesive energies of 22 transition metals missed by 0.4 eV per atom on average, and a compound carries its elements' errors in proportion.", "The states at the Fermi level are averaged over about 0.1 eV.", "A label such as Ta1 counts that element's sites, in the structure's order.", "The formation energy is relative to bcc Ta and O₂ molecules.", "Our list of phases has no other structure of this formula, so none was compared."], "values": {"formation_energy_eV_per_atom": -3.042, "energy_above_hull_meV_per_atom": 19, "cohesive_energy_eV_per_atom": 7.38, "band_gap_eV": 0.0, "states_at_fermi_level_per_eV_per_atom": 0.22, "unenhanced_sommerfeld_coefficient_mJ_per_K2_per_mol_of_atoms": 0.51, "density_g_per_cm3": 7.65, "volume_Å3_per_atom": 13.94, "magnetic_order": "none", "formation_energy_with_spin_orbit_eV_per_atom": -3.037, "band_gap_with_spin_orbit_eV": 0.0, "states_at_fermi_level_with_spin_orbit_per_eV_per_atom": 0.21, "dimensions_of_bonding": 3, "is_polar": false, "nearest_neighbours_Å": {"Ta–O": 1.77}, "neighbours": {"Ta1, Ta4 and Ta5": "6 O at 1.82 to 2.22 Å [TaO₆ octahedron, uneven bonds, angles 75 to 105°]", "Ta2": "6 O (4 at 1.80 to 1.98 and 2 at 2.24 to 2.33 Å) [TaO₆ octahedron, uneven bonds, angles 73 to 105°]", "Ta3": "6 O (5 at 1.77 to 2.11 and 1 at 2.41 Å) [TaO₆ octahedron, uneven bonds, angles 73 to 107°]", "Ta6": "6 O at 1.81 to 2.25 Å [TaO₆ octahedron, uneven bonds, angles 76 to 102°]", "O1, O3, O6, O8, O9 and O15": "2 Ta at 1.82 to 2.00 Å (168 to 180° apart)", "O2": "3 Ta (1 at 1.90, 1 at 2.11 and 1 at 2.33 Å)", "O4, O5 and O11": "2 Ta (1 at 1.77 to 1.81 and 1 at 2.05 to 2.15 Å) (172 to 178° apart)", "O7": "4 Ta (2 at 2.01, 1 at 2.24 and 1 at 2.41 Å)", "O10, O12 and O13": "3 Ta at 1.99 to 2.25 Å", "O14": "3 Ta (2 at 1.98 and 1 at 2.23 Å, the nearest two 151° apart)"}, "shortest_distances_of_other_pairs_Å": {"Ta–Ta": 3.28}, "lowest_mixture_of_other_formulas": [{"formula": "Ta2O5", "space_group": "C2/c", "share_of_atoms": 0.956, "formation_energy_eV_per_atom": -3.09, "structure_is_by_analogy": true}, {"formula": "Ta4O5", "space_group": "P4_2/nmc", "share_of_atoms": 0.044, "formation_energy_eV_per_atom": -2.428, "structure_is_by_analogy": true}], "energy_above_that_mixture_meV_per_atom": 19}, "structure": {"cell": {"a": 20.686, "b": 3.841, "c": 15.647, "beta": 113.09}, "sites": [["Ta", "4i", 0.0391, 0, 0.1318], ["Ta", "4i", 0.0677, 0, 0.6], ["Ta", "4i", 0.12, 0, 0.4034], ["Ta", "4i", 0.1452, 0, 0.8699], ["Ta", "4i", 0.2243, 0, 0.1344], ["Ta", "4i", 0.3037, 0, 0.4024], ["O", "2a", 0, 0, 0], ["O", "4i", 0.0316, 0, 0.4387], ["O", "4i", 0.0556, 0, 0.8648], ["O", "4i", 0.0766, 0, 0.2808], ["O", "4i", 0.1019, 0, 0.7246], ["O", "4i", 0.1383, 0, 0.1421], ["O", "4i", 0.1655, 0, 0.5709], ["O", "4i", 0.1894, 0, 0.0016], ["O", "4i", 0.2184, 0, 0.416], ["O", "4i", 0.249, 0, 0.8593], ["O", "4i", 0.2724, 0, 0.2768], ["O", "4i", 0.333, 0, 0.1385], ["O", "4i", 0.3667, 0, 0.5564], ["O", "4i", 0.4152, 0, 0.4156], ["O", "4i", 0.4557, 0, 0.854]], "relaxed_in": "r²SCAN", "before_relaxation": {"source": "a guess, made by putting other elements into another crystal's structure, and relaxing or resizing it with learned potentials", "space_group": "C2/m", "cell": {"a": 20.76, "b": 3.82, "c": 15.709, "beta": 113.11}, "sites": [["Ta", "4i", 0.0389, 0, 0.131], ["Ta", "4i", 0.0671, 0, 0.6004], ["Ta", "4i", 0.1196, 0, 0.4037], ["Ta", "4i", 0.1446, 0, 0.8695], ["Ta", "4i", 0.2231, 0, 0.1326], ["Ta", "4i", 0.3018, 0, 0.4009], ["O", "2a", 0, 0, 0], ["O", "4i", 0.0321, 0, 0.439], ["O", "4i", 0.0552, 0, 0.8631], ["O", "4i", 0.0778, 0, 0.2819], ["O", "4i", 0.1018, 0, 0.7239], ["O", "4i", 0.1383, 0, 0.1419], ["O", "4i", 0.1659, 0, 0.5748], ["O", "4i", 0.1895, 0, 0.001], ["O", "4i", 0.2185, 0, 0.4183], ["O", "4i", 0.249, 0, 0.859], ["O", "4i", 0.2707, 0, 0.277], ["O", "4i", 0.3333, 0, 0.1402], ["O", "4i", 0.3661, 0, 0.5553], ["O", "4i", 0.4133, 0, 0.4134], ["O", "4i", 0.4555, 0, 0.8537]]}}, "notes_on_the_results": {"notes": ["Through its 6 O, each Ta shares edges with 0 to 4 Ta, and corners with 4 to 6 Ta (Ta–O–Ta 145 to 180°).", "The relaxed crystal is itself among the listed phases, one built by analogy with a form of Nb₁₂O₂₉.", "No lower state came from starting with parallel or opposed spins. The first, coarse run had moments, which died in the relaxation.", "Its Fermi level lies about 0.8 eV above a gap of about 2.5 eV, with 2 electrons between them for every 41 atoms."]}, "run_times": {"relaxation_and_ground_state": ["The learned potential PET-MAD, first guess at the structure, which DFT may not use (41 atoms): 19 s on 4 vCPUs (AMD EPYC).", "r²SCAN single point, 25 runs: from 9 s (41 atoms, 40 k-points, light settings) to 62 s (82 atoms, 24 k-points, spin-polarised, light settings) on 16 vCPUs (AMD EPYC), summing to 11 min.", "r²SCAN relaxation (41 atoms, 80 k-points, spin-polarised, 6 steps): 84 s on 16 vCPUs (AMD EPYC).", "r²SCAN single point with band energies (41 atoms, 90 k-points, bands at 147 k-points): 57 s on 16 vCPUs (AMD EPYC).", "r²SCAN single point with density of states (41 atoms, 40 k-points, 320-point k-mesh for the density of states): 29 s on 16 vCPUs (AMD EPYC).", "r²SCAN+SOC single point with density of states (41 atoms, 40 k-points, 320-point k-mesh for the density of states): 1.7 min on 16 vCPUs (AMD EPYC).", "Together these used 4.1 vCPU-hours."]}}